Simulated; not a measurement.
{"formula": "ZrO2", "space_group": "P4_2/nmc", "property": "point defect", "of": {"defect": "Tb on Zr's site"}, "method": {"name": "r²SCAN supercell at one k-point, searched from several starting structures in PBEsol, corrected for its size, and set against HSE06's band edges, with the energies of the states that are stable or nearly so from a larger supercell of 144 atoms, with the 4f electrons of Tb held in the core, as many as Tb³⁺ has", "program": "VASP 6.6.1, with our DFT code for the band edges and the permittivity, and pydefect 0.10.1 for the correction", "known_error": "This sort of defect wasn't checked systematically, but donors' levels deeper than 0.1 eV were 0.4 eV from measured ones on average, and anion vacancies' 0.6 eV; any level at which the 4f shell of Tb gains or loses an electron is missing, and so is any charge that needs one; formation energies were 0.5 eV off for Schottky and Frenkel pairs, nearly all in halides, and a like calculation of neutral oxygen vacancies was 0.8 eV off; those tests had no larger supercell."}, "notes": ["Charges from +1 to −1 were calculated, in a supercell of 60 atoms whose images lie 9.6 Å apart. There, at one mean-value k-point, away from Γ, VASP relaxed eleven defect structures with PBEsol, and then, with r²SCAN, the best at each charge that the defect held. A relaxation stops, often at its first step in the second functional, once it is predicted to gain under 4 meV more in the first or 8 meV in the second, and that gain is counted. One that runs out of steps may have up to 50 meV left. The size correction (after Kumagai and Oba) uses a static permittivity of 18 to 75 by axis.", "The 4f electrons of Tb are held in the core, so any band edge, level or trapping that they would bring is left out.", "This Tb has no valence electron left to give once the defect's charge is −1, so at +1 the further holes are on the host's atoms, some of which may have formed a new bond. Only the nearest neighbours are listed, so longer bonds may be left out. HSE06 often makes so wide a gap too narrow, by a few tenths of an eV or, in the widest, by over 2 eV, so levels may lie further from one edge or both than is given, and one just inside the true gap may be missed. The edges' error also passes into the formation energies of charged states, and of those with a shallow or localised carrier.", "The remaining notes are on the crystal's structure and ground state.", "The gap in r²SCAN is typically 20 to 30% too narrow, by our tests."], "caution": "Some of these results are doubtful; see the notes after them.", "values": {"host_band_gap_eV": 5.71, "stable_charges": [1, -1], "transition_levels": [{"charges": "+1/-1", "above_valence_band_eV": 1.11, "below_conduction_band_eV": 4.6}], "formation_energy_with_fermi_level_at_valence_band_top_eV": {"+1": 0.56, "-1": 2.78}, "formation_energy_with_fermi_level_in_mid_gap_eV": -0.07, "growth_for_these_energies": {"favours_the_defect": "most", "chemical_potentials_from_elements_at_0_K_eV": {"Tb": -8.28, "Zr": -8.95}, "in_equilibrium_with": ["O₂ gas at 1000 K and 1 bar", "solid Tb₄Zr₃O₁₂ (structure by analogy)"]}}, "structure": {"origin_choice": 2, "cell": {"a": 3.601, "c": 5.228}, "sites": [["Zr", "2a", 0.75, 0.25, 0.75], ["O", "4d", 0.25, 0.25, 0.0532]], "relaxed_in": "r²SCAN", "starting_structure": "a calculated one from the Materials Project"}, "ground_state": {"method": "r²SCAN", "program": "our DFT code", "energy_above_hull_meV_per_atom": 27, "magnetic_order": "none"}, "notes_on_the_results": {"notes": ["Aligned by the mean electrostatic potential, HSE06's valence-band top lies 0.73 eV below r²SCAN's, and its conduction-band bottom 0.39 eV above r²SCAN's, whose gap is 4.59 eV with the supercell's settings. Unless it is said below, a deep level stays put while those edges move, so its depth changes by that edge's shift.", "With r²SCAN, VASP also relaxed the states that are stable or nearly so in a larger supercell, of 144 atoms whose images lie 12.7 Å apart, and corrected them likewise. That changed their energies by −0.12 eV at +1, +0.02 eV at 0 with the hole trapped and +0.03 eV at −1. The results include those changes, while the structures, the relaxation that follows a capture and any other state's energy are the first cell's. Counting from the valence-band top, the first cell alone gave (+1/−1) at 1.04 eV.", "The level (+1/−1) takes more than one electron at once (negative U), and there the charge 0 lies 0.32 eV higher with its hole self-trapped (and its self-interaction taken out).", "At a charge of −1, it has 8 O at 2.23 to 2.43 Å, where Zr had 8 O at 2.07 to 2.40 Å. At a charge of +1, it has 7 O at 2.15 to 2.38 Å, where Zr had 8 O at 2.07 to 2.40 Å, and lies 0.3 Å off the site, and one O atom has moved 1.2 Å off its site.", "The following capture's numbers are only for information, and aren't settled, since one of its two states is never stable. At a charge of 0 the defect can capture an electron from the conduction-band bottom, which frees 4.91 eV. The atoms then move, by 2.8 amu^½ Å in mass-weighted distance, and give 1.42 eV to phonons, so the emission peaks at 3.50 eV. Of that relaxation, 0.38 eV is the correction for the cell's size, mostly for the ions' polarisation beyond it. The motion and its forces are only those within the cell. By the forces that set off that motion, the phonons' mean energy is 55 meV, and so the Huang–Rhys factor is 26. That makes the band 0.66 eV wide at half its height in the cold, and 0.74 eV at 300 K. The two states' parabolas cross 2.2 eV up, which is the classical barrier to capture without light. Any error in HSE06's gap passes into these energies. This capture is at the level (0/−1), 0.79 eV above the valence-band top and 4.91 eV below the conduction-band bottom. That isn't among the levels above, since the state at a charge of 0 misses being stable by 0.32 eV where it comes nearest. In that state the hole traps itself. It is shared by two O, which close from 2.58 to 2.24 Å and hold 41% and 34% of its orbital.", "With the Fermi level at the valence-band top, the formation energy is 1.99 eV at a charge of 0. By these runs that charge is never stable.", "O₂ is taken as no richer than at 1000 K and 1 bar, and all else is at 0 K. With the Fermi level less than 2.92 eV below the conduction-band bottom its energy is below zero, so it would form until it had pushed the Fermi level back.", "The remaining notes are on the crystal's structure and ground state.", "The crystal lies 27 meV per atom above another structure of this formula, a measured one (COD 2300296) in space group P2_1/c."]}, "run_times": {"this_property": ["Our DFT code, r²SCAN single point (6 atoms, 150 k-points): 6 s on 4 vCPUs (Intel Xeon).", "Our DFT code, HSE06 single point with band energies (6 atoms, 72 k-points, bands at 4 k-points): 11 s on 16 vCPUs (AMD EPYC).", "Our DFT code, r²SCAN single point with band energies (6 atoms, 256 k-points, bands at 4 k-points): 9 s on 4 vCPUs (Intel Xeon).", "Our DFT code, r²SCAN DFPT Γ-point phonons, permittivity and Born charges with their ground state (6 atoms, 150 k-points, further k-points of its own for the field's response): 19 s on 4 vCPUs (AMD EPYC).", "pydefect, finite-size charge corrections, 19 runs: 2 to 3 s each on 4 vCPUs, summing to 43 s.", "Its runs, timed or not, include those on the perfect crystal, and any on an element, but not those behind its hull of competing phases."]}}